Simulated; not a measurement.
{"step": "Ru(CO)5* + O* → Ru(CO)4* + CO2*", "face": "Ru(0001)", "about": "Part of a network of reactions for the thermal atomic layer deposition of Ru on itself. The slab was cut from the crystal at rev-vdW-DF2's lattice (a = 2.711, c = 4.276 Å), and is 6.4 Å thick, with its lowest 50% of atoms held. In rev-vdW-DF2's tests of this slab with Cl, CO and an adatom, a finer k-mesh than the energies' moved an energy of adsorption by up to 0.01 eV (0.5%), a wider cell (where the site was the same) by 0.01 eV (0.6%), and more held layers by 0.07 eV (3.3%), where the percentages are of those energies' mean size.", "method": "Plane-wave PAW DFT in our DFT code. rev-vdW-DF2 made the structures and vibrations, from starts that learned potentials proposed, and r²SCAN+rVV10, optB88-vdW and RPBE are single points on those structures. optB88-vdW is close kin to rev-vdW-DF2, so their agreement shows little, and RPBE has no dispersion, so it binds large fragments too weakly. A star marks what is adsorbed. Each fragment is alone in its cell on a clean face, where a film that grows is crowded and rough. Energies are electronic, with no zero-point energy unless they say so. The slab is Ru100, with its lowest 50 atoms held, in a cell of 1.59 nm² by 25 Å, with a dipole correction. Its k-mesh is 2×2 shifted for structures and 3×3 shifted for energies, which are extrapolated from a Gaussian smearing of 0.2 eV. Each energy had a search for lower electronic states. rev-vdW-DF2's also tested for a magnet, and the other methods have spin only where it found one. Wavenumbers are with the slab held still, so by the reduced mass the stretch of a bond to one of its atoms is too low, by up to about half where that atom is much the lighter. Reactants and products are each at their lowest found, and apart, from runs that aren't among those timed here. For a metal complex that any cycle doses, a whole silane, H2, O2, O3 and N2O, that is only among the forms in which it lands from the gas. Atoms count as bonded within 1.22 times the sum of their covalent radii plus 0.1 Å, and hollows of different stacking aren't told apart.", "search": "The learned potential PET-MAD began 36 scans and 80 guesses with the bonds half made, and refined the lowest. Another learned potential climbed from 32 copies of the lowest tops. A second search began from a low pose of Ru(CO)5* that DFT had relaxed. DFT tried 4 of the lowest paths, and a lower one may exist. Moves between sites and conformers are taken to be faster than the step. One calculator jumped between all these structures, which is the likely cause of any warning on its trajectory's energy.", "known_errors": ["Against 15 barriers of small molecules on Ru, Rh, Ir and NiAl, derived from measurements (three are those of functionals that match molecular beams, one of them RPBE), the mean absolute error was 0.41 eV (46% of the mean size) in rev-vdW-DF2, 0.50 (55%) in r²SCAN+rVV10, 0.35 (39%) in optB88-vdW and 0.16 (18%) in RPBE. On average rev-vdW-DF2 put the 7 from the gas 0.56 eV (77%) too low, the 5 splittings on the surface 0.29 eV (31%) too low and the 3 recombinations 0.28 eV (22%) too high. In rev-vdW-DF2, 29 differences between them of over 0.2 eV (0.87 on average) were 58% off, and 86% had the right sign. So rev-vdW-DF2 missed our pass mark (0.2 eV and 25%, with differences under 50% off and 85% right in sign). RPBE met it. Trends between faces are barely tested. No measured case had a halogen, a precursor or a large ligand, or was on Mo or a silicide.", "In all 26 whole reactions that were checked against tabulated enthalpies (of metal halides, carbonyls and RuO₄), all four methods put the way from the gaseous precursor to the film too far uphill, by a mean 1.6 to 1.9 eV a molecule (47% to 57% of the mean size). Their spread doesn't show this error, and how it's shared among the steps is unknown.", "A random 162 steps were searched again on PET-MAD alone, about three times as hard and from another seed. In rev-vdW-DF2 its top was over 0.1 eV lower (about 14% of a typical barrier) in 24, and that much higher in 11. Only 10 of the lower ones were converged saddles that lead to the products, and those were at most 0.5 eV lower.", "As a test of the program alone, VASP made r²SCAN+rVV10 single points on the same structures for 1099 steps of smaller fragments without spin. Its barriers differed from our DFT code's by a mean 0.004 eV (0.6% of their mean size), and by at most 0.03."], "outcome": "On the lowest proposed path DFT couldn't converge this step's saddle, so the barrier is only an estimate, which may be too high or too low. The top is no stationary point: DFT relaxed it with its reacting coordinates held where PET-MAD's path was highest, and with springs on any other bond within the adsorbate that was about to part. ", "reaction_energy_eV": {"rev-vdW-DF2": 1.17, "r²SCAN+rVV10": 1.27, "optB88-vdW": 1.26, "RPBE": 1.04, "range": "0.23 eV, 19% of their mean size (0.10 eV without RPBE)", "signs": "agree"}, "in_rev-vdW-DF2": {"apart": {"Ru(CO)5*": "Ru to 3 Ru; C to 3 Ru; C to 1 Ru (×2); C to 2 Ru; O to 1 Ru", "O*": "O to 3 Ru", "Ru(CO)4*": "Ru to 3 Ru; C to 2 Ru (×2); O to 1 Ru (×2); C to 3 Ru", "CO2*": "O to 1 Ru (×2); C to 3 Ru"}, "at_the_top": {"bonds_to_the_slab_Å": {"Ru1–Ru(s)": [2.6, 2.71, 3.06, 3.09], "C2–Ru(s)": [2.07, 2.29, 2.48], "O3–Ru(s)": [2.15], "C6–Ru(s)": [2.08, 2.42, 2.46], "O7–Ru(s)": [2.23], "C8–Ru(s)": [2.13, 2.15, 2.3], "O9–Ru(s)": [2.15], "O12–Ru(s)": [2.16]}, "own_bonds_Å": {"C2–O3": 1.28, "Ru1–C4": 1.95, "C4–O5": 1.15, "Ru1–C6": 2.02, "C6–O7": 1.24, "Ru1–C8": 2.07, "C8–O9": 1.26, "Ru1–C10": 1.91, "C10–O11": 1.15, "C2–O12": 1.32}, "bader_charge_e": -1.76, "bader_charges_e": {"Ru1": 0.61, "C2": 1.19, "O3": -1.04, "C4": 0.92, "O5": -1.09, "C6": 0.49, "O7": -1.07, "C8": 0.38, "O9": -1.04, "C10": 0.97, "O11": -1.09, "O12": -0.99}, "work_function_eV": {"clean": 5.29, "with_it": 5.71}, "d_band_centre_of_the_bonded_atoms_when_clean_eV": -1.46, "largest_move_of_a_slab_atom_Å": 0.21, "wavenumbers_cm-1": "32 47 58 85 92 101 109 152 156 176 215 249 269 283 311 321 329 345 363 374 382 412 435 442 460 500 514 520 539 681 1052 1299 1373 1446 1988 2027"}}, "notes": ["Whatever has over nine atoms other than H is in a wider cell than the rest. Each energy is taken against its own cell's clean slab."], "notes_on_the_results": {"doubts": ["Ru(CO)5* has a ligand that touches its Ru only by another atom than the usual C, which is 2.73 Å away.", "Ru(CO)5* has a ligand that touches its Ru only by another atom than the usual C, which is 2.76 Å away.", "Ru(CO)4* has a ligand that touches its Ru only by another atom than the usual C, which is 2.64 Å away."]}, "run_times": ["a search for a fragment's poses with the learned potential PET-MAD (111 atoms): 2,005 s on 16 vCPUs (AMD EPYC).", "a search for a step's saddles with the learned potential PET-MAD, 2 runs (112 atoms): 4,609 to 5,142 s each on 16 vCPUs (AMD EPYC).", "rev-vdW-DF2 search for a saddle and its ends in our DFT code, with the learned potential PET-MAD choosing the steps, 2 runs (112 atoms): 3,469 to 4,764 s each on 16 vCPUs (AMD EPYC, Intel Xeon).", "rev-vdW-DF2 relaxation of a slab in our DFT code (100 atoms): 82 s on 16 vCPUs (AMD EPYC).", "rev-vdW-DF2 single point on a slab in our DFT code, with a search for lower electronic states, 3 runs (100 to 112 atoms): 47 to 1,232 s each on 16 vCPUs (AMD EPYC, Intel Xeon).", "r²SCAN+rVV10 single point on a slab in our DFT code, with a search for lower electronic states, 2 runs (100 to 112 atoms): 266 to 705 s each on 16 vCPUs (AMD EPYC, Intel Xeon).", "optB88-vdW single point on a slab in our DFT code, with a search for lower electronic states, 2 runs (100 to 112 atoms): 78 to 206 s each on 16 vCPUs (AMD EPYC, Intel Xeon).", "RPBE single point on a slab in our DFT code, with a search for lower electronic states, 2 runs (100 to 112 atoms): 54 to 106 s each on 16 vCPUs (AMD EPYC).", "searches for saddles and their ends with a learned potential, and not DFT (112 atoms): 34 s on one shared H100.", "rev-vdW-DF2 relaxation of a held top in our DFT code, with the learned potential PET-MAD choosing the steps (112 atoms): 191 s on 16 vCPUs (AMD EPYC).", "rev-vdW-DF2 force constants of an adsorbate by finite differences in our DFT code, 2 runs (112 atoms): 1,527 to 1,794 s each on 16 vCPUs (AMD EPYC, Intel Xeon)."]}